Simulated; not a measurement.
{"formula": "MgAs2O4", "space_group": "P4_2/mbc", "property": "band gap under pressure", "method": {"name": "r²SCAN, from cells of slightly less and more volume with the shape and atoms relaxed, at 0 K", "program": "dft", "known_error": "In our tests of r²SCAN on nine mostly stiff crystals without moments, the gap's dE/d ln V was on average 1.0 eV from the measured one and its dE/dP 7 meV per GPa, though a soft crystal's error per GPa can be many times that."}, "notes": ["The remaining notes are on the crystal's structure and ground state.", "The gap in r²SCAN is typically 20 to 30% too narrow, by our tests."], "caution": "Some of these results are doubtful; see the notes after them.", "structure": {"cell": {"a": 8.304, "c": 5.684}, "sites": [["Mg", "4d", 0, 0.5, 0.25], ["As", "8h", 0.1709, 0.187, 0], ["O", "8g", 0.1838, 0.6838, 0.25], ["O", "8h", 0.1313, 0.3907, 0]], "relaxed_in": "r²SCAN", "starting_structure": "a calculated one from the Alexandria database"}, "values": {"gap_slope_with_pressure_meV_per_GPa": 9.8, "gap_slope_with_log_volume_eV": -0.61, "least_direct_gap_slope_with_log_volume_eV": -0.61, "hydrostatic_bulk_modulus_GPa": 62.5}, "ground_state": {"method": "r²SCAN", "program": "dft", "energy_above_hull_meV_per_atom": 0, "band_gap_eV": 3.36, "magnetic_order": "none"}, "notes_on_the_results": {"notes": ["With 2% less and more volume (steps of 0.02 in ln V), and the shape and atoms relaxed, the pressure changes by +1.31 and −1.19 GPa, which is a bulk modulus of 62.5 GPa. Each 1% of volume changes a by 0.39% and c by 0.23%.", "The r²SCAN gap changes by +11 meV when squeezed and by −13 meV when stretched, so dE/d ln V is −0.61 eV and dE/dP is 9.8 meV per GPa.", "The gap stays direct, so the least direct gap has nearly the same slope.", "A slope of under 1 eV in the volume is within the method's error, so even its sign is unsure.", "The remaining notes are on the crystal's structure and ground state.", "Learned potentials relaxed some other structures of this formula and put them higher, and DFT didn't calculate them, so one may still be lower."]}, "run_times": {"this_property": ["r²SCAN relaxation in a fixed cell, 5 runs (28 atoms, 175 k-points): from 15 s (2 steps) to 46 s (5 steps) on 16 vCPUs (AMD EPYC), summing to 2.1 min.", "r²SCAN single point with band energies, 3 runs (28 atoms, 24 k-points, bands at 30 k-points): 9 to 10 s each on 16 vCPUs (AMD EPYC), summing to 29 s.", "Together these used 42 vCPU-minutes."]}}